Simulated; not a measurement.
{"formula": "Na2NiAlF7", "space_group": "Imma", "property": "effective masses", "method": {"name": "r²SCAN+U without spin–orbit coupling or phonons, as the bare bands' conductivity masses, averaged over each edge's carriers at 300 K", "program": "The DFT code and BoltzTraP2 26.3.1"}, "notes": ["A carrier's mass is the harmonic mean over directions.", "The distance to the next band is the least at one k-point, among the states within 0.1 eV of the edge.", "The moments are held in their order, which a real crystal may have lost at 300 K. Another order, even of nearly the same energy, can halve or double a heavy mass.", "Values are capped at 50 mₑ. A heavier mass is only rough, and the interpolation's noise can make it far too light.", "These masses can depend strongly on the U, and with the same U two codes differed by a quarter in one of our tests. Real carriers in such a crystal may hop as small polarons, which are left out.", "Coordinates of k are in the reciprocal axes of the conventional cell.", "The remaining notes are on the crystal's structure and ground state.", "In our tests on five chlorides and bromides, the gap in r²SCAN with a U was up to 1.5 eV too narrow. We have tested no fluoride, whose gap may be several eV too narrow.", "r²SCAN+U can choose the wrong magnetic order, or give one to a crystal that really has none."], "caution": "Some of these results are doubtful; see the notes after them.", "structure": {"cell": {"a": 7.029, "b": 10.033, "c": 7.324}, "sites": [["Na", "4a", 0, 0, 0], ["Na", "4c", 0.25, 0.25, 0.25], ["Ni", "4d", 0.25, 0.25, 0.75], ["Al", "4b", 0, 0, 0.5], ["F", "4e", 0, 0.25, 0.8735], ["F", "8h", 0, 0.084, 0.2781], ["F", "16j", 0.187, 0.1124, 0.5651]], "relaxed_in": "r²SCAN+U (U = 2.4 eV on Ni)", "starting_structure": "a calculated one from the Materials Project"}, "values": {"electron_mass_mₑ": "over 50", "electron_masses_by_direction_mₑ": {"along b": "over 50", "along c": "over 50", "along a": "over 50"}, "electron_density_of_states_mass_mₑ": 34, "effective_density_of_conduction_states_at_300_K_per_cm3": 4.9e+21, "conduction_bottom_at": "zone-boundary point k = (0, 0.5, 0.5)", "distance_to_the_next_conduction_band_of_its_spin_eV": 0.05, "hole_mass_mₑ": 5.4, "hole_masses_by_direction_mₑ": {"along a": 1.9, "along c": "over 50", "along b": "over 50"}, "hole_density_of_states_mass_mₑ": 10, "effective_density_of_valence_states_at_300_K_per_cm3": 8.3e+20, "valence_top_at": "Γ", "distance_to_the_next_valence_band_of_its_spin_eV": 0.16}, "ground_state": {"method": "r²SCAN+U", "program": "dft", "energy_above_hull_meV_per_atom": 4, "magnetic_order": "antiferromagnetic"}, "notes_on_the_results": {"notes": ["Electrons, whose edge lies at the zone-boundary point k = (0, 0.5, 0.5): 87 mₑ along b, 150 along c and 300 along a, with a harmonic mean of 140. Their density-of-states mass, with all bands and valleys, is 33.5 mₑ. At the edge's own wavevector, the next band of its spin lies 0.11 eV higher. Among the states within 0.1 eV of the edge, that vertical distance falls to about 0.05 eV.", "Holes, whose edge lies at Γ: 1.88 mₑ along a, 67 along c and 160 along b, with a harmonic mean of 5.43. Their density-of-states mass, with all bands and valleys, is 10.3 mₑ. At the edge's own wavevector, the next band of its spin lies 0.24 eV lower. Among the states within 0.1 eV of the edge, that vertical distance falls to about 0.16 eV."], "on_the_method": {"known_error": "We have no test on magnets or on bands as narrow as its electrons' and holes', whose masses depend strongly on the functional and the U, and whose real carriers often hop as small polarons."}}, "run_times": {"this_property": ["r²SCAN+U single point with band energies, 5 runs (22 atoms, 144 k-points, spin-polarised): from 26 s (bands at 60 k-points) to 70 s (bands at 320 k-points) on 16 vCPUs (AMD EPYC), summing to 4.4 min.", "BoltzTraP2, band interpolation and Boltzmann transport (22 atoms, 14 bands, 575 irreducible k-points): 7 s on 4 vCPUs (AMD EPYC).", "Together these used 71 vCPU-minutes."]}}